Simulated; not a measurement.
{"formula": "Sr2PdO4", "space_group": "I4/mmm", "property": "Bader charges", "method": {"name": "r²SCAN, with Bader's analysis of the density", "program": "our DFT code", "known_error": "In our tests on over 100 crystals, our DFT code's and VASP's mean charges of an element differed by 0.01 e in the median, and by about 0.3 e at most, in perchlorates, where our DFT code's match a calculation with all the electrons."}, "notes": ["Sites are numbered by element in the order of the structure's list, and are given only where an element's atoms differ by 0.05 e or more.", "A Bader charge is not an oxidation state: in a salt it's usually smaller, and in an alloy it also counts how the atoms share the space.", "Our own script averages the atoms' charges, and gives any maximum of the density on a bond between two like atoms of a non-metal or metalloid to those atoms.", "Electrons between the atoms, as in an electride, count as an atom's unless the density has a maximum there."], "values": {"mean_charges_e": {"Sr": 1.6, "Pd": 1.5, "O": -1.18}, "charges_of_unlike_sites_e": {"O1": -1.11, "O2": -1.24}, "mean_basin_volumes_Å3": {"Sr": 16.5, "Pd": 10.2, "O": 13.5}}, "structure": {"cell": {"a": 3.944, "c": 12.483}, "sites": [["Sr", "4e", 0, 0, 0.357], ["Pd", "2a", 0, 0, 0], ["O", "4c", 0, 0.5, 0], ["O", "4e", 0, 0, 0.162]], "relaxed_in": "r²SCAN", "starting_structure": "a calculated one from the Alexandria database"}, "ground_state": {"method": "r²SCAN", "program": "our DFT code", "energy_above_hull_meV_per_atom": 50, "magnetic_order": "none"}, "run_times": {"this_property": ["Our DFT code, r²SCAN single point with Bader charges (7 atoms, 972 k-points): 17 s on 4 vCPUs (Intel Xeon)."]}}